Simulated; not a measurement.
{"formula": "Zr2CoIrSb2", "space_group": "Pm", "property": "elastic stiffness", "method": {"name": "r²SCAN, from the stresses under strains of about 1% with the atoms relaxed, at 0 K", "program": "dft", "known_error": "In our tests of r²SCAN on semiconductors and insulators without moments, the bulk modulus was typically 6% from the measured one (167 crystals), and the shear modulus 4%, mostly too high (57)."}, "notes": ["The constants are the independent ones, in Voigt's notation, with x along a and y in the plane of a and b.", "The first three moduli are a polycrystal's, as Hill's means of Reuss's and Voigt's bounds, and they give the sound speeds and the Debye temperature. The hydrostatic bulk modulus is a single crystal's, in the limit of zero pressure. The minimum conductivity is Cahill's estimate of what vibrations alone would carry in the same solid fully disordered, at high temperature, and isn't the crystal's.", "An elastically stable crystal can still have unstable vibrations.", "The values leave out spin–orbit coupling.", "The remaining notes are on the crystal's structure and ground state.", "r²SCAN puts the magnetic metals Cr, Fe and Co too low in energy beside many of their compounds, so one that has been made can seem unstable, most of all where that element is among its competing phases.", "With spin–orbit coupling a gap in r²SCAN is usually too narrow, so it needn't be nearer the real one than the gap without."], "caution": "The crystal's structure or ground state is in some doubt; see the notes after the results.", "structure": {"cell": {"a": 7.61, "b": 4.386, "c": 14.544, "beta": 99.89}, "sites": [["Zr", "1a", 0, 0, 0], ["Zr", "1a", 0.2426, 0, 0.7509], ["Zr", "1a", 0.4919, 0, 0.5027], ["Zr", "1a", 0.7466, 0, 0.2433], ["Zr", "1b", 0.0054, 0.5, 0.5039], ["Zr", "1b", 0.2457, 0.5, 0.2436], ["Zr", "1b", 0.5006, 0.5, 0.0037], ["Zr", "1b", 0.758, 0.5, 0.7553], ["Co", "1a", 0.1856, 0, 0.5651], ["Co", "1a", 0.6871, 0, 0.0613], ["Co", "1a", 0.939, 0, 0.8159], ["Co", "1b", 0.1857, 0.5, 0.0607], ["Ir", "1a", 0.4341, 0, 0.3103], ["Ir", "1b", 0.4372, 0.5, 0.815], ["Ir", "1b", 0.6871, 0.5, 0.5656], ["Ir", "1b", 0.9358, 0.5, 0.3109], ["Sb", "1a", 0.1236, 0, 0.3795], ["Sb", "1a", 0.371, 0, 0.1189], ["Sb", "1a", 0.6331, 0, 0.8792], ["Sb", "1a", 0.8817, 0, 0.63], ["Sb", "1b", 0.1198, 0.5, 0.8786], ["Sb", "1b", 0.3669, 0.5, 0.6257], ["Sb", "1b", 0.6237, 0.5, 0.3756], ["Sb", "1b", 0.873, 0.5, 0.1188]], "relaxed_in": "r²SCAN", "starting_structure": "a calculated one from the Open Quantum Materials Database"}, "values": {"bulk_modulus_GPa": 152, "shear_modulus_GPa": 79.3, "young_modulus_GPa": 203, "poisson_ratio": 0.28, "elastically_stable": true, "elastic_constants_GPa": {"C11": 256, "C12": 100, "C13": 103, "C22": 253, "C23": 102, "C33": 254, "C44": 83.9, "C55": 83.8, "C66": 77.4, "C15": 5.8, "C25": -3.8, "C35": 0.8, "C46": -5.7}, "density_g_per_cm3": 9.4, "hydrostatic_bulk_modulus_GPa": 152, "bulk_modulus_bounds_GPa": [152, 152], "shear_modulus_bounds_GPa": [79.1, 79.5], "universal_anisotropy_index": 0.03, "bulk_over_shear_modulus": 1.92, "young_moduli_along_x_y_z_GPa": [197, 195, 194], "linear_compressibilities_along_x_y_z_per_TPa": [2.17, 2.22, 2.17], "longitudinal_sound_speed_km_per_s": 5.24, "transverse_sound_speed_km_per_s": 2.9, "mean_sound_speed_km_per_s": 3.23, "debye_temperature_K": 355, "minimum_lattice_thermal_conductivity_W_per_m_K": 0.84}, "ground_state": {"method": "r²SCAN", "program": "dft", "energy_above_hull_meV_per_atom": 19, "magnetic_order": "none"}, "notes_on_the_results": {"notes": ["The remaining notes are on the crystal's structure and ground state.", "The ground state's band edges weren't searched for again with spin–orbit coupling, so its gap with that may be too wide.", "Without spin–orbit coupling, a narrow gap in r²SCAN of a compound of Sb, Te, Hg or Tl can be too wide as well as too narrow."]}, "run_times": {"this_property": ["r²SCAN relaxation in a fixed cell for the elastic constants, 8 runs (24 atoms, 40 k-points, 4 steps): 53 s to 2.2 min each on 16 vCPUs, summing to 12 min."]}}